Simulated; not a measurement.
{"series": "A metal's adatom takes a ligand from the terrace and desorbs (the metal and its face: Ti on Ti(0001); the element that it takes: Cl; the atoms of that element that it already has: 2; its other ligands, which are O atoms: 0)", "what_changes": "the atoms of that element on the cell's terrace", "about": "These values are gathered from the members' own records, and the series may have further members that aren't given here. A pair of members is compared in the methods that have both. The methods disagree on it if two put it in opposite orders, each by more than any stated margin, and it's otherwise too close to tell if one is within that margin. Signs are counted likewise. A percentage is null where the mean size is within the margin. Agreement between methods doesn't show that they're right.", "quantities": [{"quantity": "the barrier to the ligand's uptake, from the lowest earlier minimum, in eV", "methods_and_checks": ["Plane-wave PAW DFT on slabs in the DFT code, with no zero-point terms. A learned potential proposed the structures, r²SCAN+rVV10 converged them, and any other method is a single point on those. This sort of step hasn't been checked against measurements. In a related check of 14 measured bonds of H, O, Cl and I atoms to metals, r²SCAN+rVV10 overbound by a mean 12% (28% in the four with a halogen), where RPBE erred by 5%. The methods' agreement is therefore also counted without them. Each member's path starts from just one arrangement. So a difference of several tenths of an eV, or as much as a barrier itself, may only reflect the side from which the ligand comes, or a missed path."], "members": [{"member": "1", "note": "Another ligand's bond also changes on the way, so the path isn't that of this uptake alone. One of its adsorbed product's ligands still sits in a hollow of the terrace."}, {"member": "4", "note": "Its own record lists a doubt. It counts from a form of the surface 0.12 eV below the prepared one. One of its adsorbed product's ligands still sits in a hollow of the terrace."}, {"member": "6", "note": "Its own record lists a doubt. One of its adsorbed product's ligands still sits in a hollow of the terrace.", "r²SCAN+rVV10": 0.26, "rev-vdW-DF2": 0.33, "RPBE": 0.2}]}, {"quantity": "the reaction energy of the ligand's uptake, to the lowest adsorbed product found, in eV", "methods_and_checks": ["Plane-wave PAW DFT on slabs in the DFT code, with no zero-point terms. A learned potential proposed the structures, r²SCAN+rVV10 converged them, and any other method is a single point on those. This sort of step hasn't been checked against measurements. In a related check of 14 measured bonds of H, O, Cl and I atoms to metals, r²SCAN+rVV10 overbound by a mean 12% (28% in the four with a halogen), where RPBE erred by 5%. The methods' agreement is therefore also counted without them."], "members": [{"member": "1", "note": "Its own record lists a doubt. One of its adsorbed product's ligands still sits in a hollow of the terrace.", "r²SCAN+rVV10": 0.28, "rev-vdW-DF2": 0.32, "RPBE": 0.4}, {"member": "4", "note": "Its own record lists a doubt. It counts from a form of the surface 0.12 eV below the prepared one. One of its adsorbed product's ligands still sits in a hollow of the terrace.", "r²SCAN+rVV10": 0.18, "RPBE": 0.22}, {"member": "6", "note": "Its own record lists a doubt. One of its adsorbed product's ligands still sits in a hollow of the terrace.", "r²SCAN+rVV10": 0.12}]}, {"quantity": "the desorption energy of the lowest adsorbed product found, in eV", "methods_and_checks": ["Plane-wave PAW DFT on slabs in the DFT code, with no zero-point terms. A learned potential proposed the structures, r²SCAN+rVV10 converged them, and any other method is a single point on those. This sort of step hasn't been checked against measurements. In a related check of 14 measured bonds of H, O, Cl and I atoms to metals, r²SCAN+rVV10 overbound by a mean 12% (28% in the four with a halogen), where RPBE erred by 5%. The methods' agreement is therefore also counted without them."], "members": [{"member": "1", "note": "Its own record lists a doubt. One of its adsorbed product's ligands still sits in a hollow of the terrace.", "r²SCAN+rVV10": 4.77, "rev-vdW-DF2": 4.93, "RPBE": 3.21}, {"member": "4", "note": "Its own record lists a doubt. One of its adsorbed product's ligands still sits in a hollow of the terrace.", "r²SCAN+rVV10": 4.92, "rev-vdW-DF2": 5.08, "RPBE": 3.21}, {"member": "6", "note": "Its own record lists a doubt. One of its adsorbed product's ligands still sits in a hollow of the terrace.", "r²SCAN+rVV10": 4.72, "rev-vdW-DF2": 4.91, "RPBE": 2.9}], "agreement": {"margin": 0.03, "all methods but RPBE": {"on_each_member's_sign": {"agree": 3, "disagree": 0}, "on_each_pair's_order": {"agree": 2, "disagree": 0, "too_close_to_tell": 1}}, "all methods": {"on_each_member's_sign": {"agree": 3, "disagree": 0}, "on_each_pair's_order": {"agree": 1, "disagree": 0, "too_close_to_tell": 2}}, "rev-vdW-DF2 against r²SCAN+rVV10": {"on_each_member's_sign": {"agree": 3, "disagree": 0}, "on_each_pair's_order": {"agree": 2, "disagree": 0, "too_close_to_tell": 1}, "mean_absolute_difference_as_percent_of_the_mean_size": 3.5, "mean_absolute_difference_in_changes_between_members_as_percent_of_their_mean_size": 15.0}, "RPBE against r²SCAN+rVV10": {"on_each_member's_sign": {"agree": 3, "disagree": 0}, "on_each_pair's_order": {"agree": 2, "disagree": 0, "too_close_to_tell": 1}, "mean_difference": -1.7, "mean_absolute_difference_as_percent_of_the_mean_size": 35.3, "mean_absolute_difference_in_changes_between_members_as_percent_of_their_mean_size": 130.0}}}, {"quantity": "the reaction energy, to the product in the gas, in eV", "methods_and_checks": ["Plane-wave PAW DFT on slabs in the DFT code, with no zero-point terms. A learned potential proposed the structures, r²SCAN+rVV10 converged them, and any other method is a single point on those. This sort of step hasn't been checked against measurements. In a related check of 14 measured bonds of H, O, Cl and I atoms to metals, r²SCAN+rVV10 overbound by a mean 12% (28% in the four with a halogen), where RPBE erred by 5%. The methods' agreement is therefore also counted without them."], "members": [{"member": "1", "note": "Its own record lists a doubt. One of its adsorbed product's ligands still sits in a hollow of the terrace.", "r²SCAN+rVV10": 5.04, "rev-vdW-DF2": 5.25, "RPBE": 3.61}, {"member": "4", "note": "Its own record lists a doubt. It counts from a form of the surface 0.12 eV below the prepared one. One of its adsorbed product's ligands still sits in a hollow of the terrace.", "r²SCAN+rVV10": 5.11, "rev-vdW-DF2": 5.23, "RPBE": 3.43}, {"member": "6", "note": "Its own record lists a doubt. One of its adsorbed product's ligands still sits in a hollow of the terrace.", "r²SCAN+rVV10": 4.85, "rev-vdW-DF2": 5.11, "RPBE": 3.05}], "agreement": {"margin": 0.03, "all methods but RPBE": {"on_each_member's_sign": {"agree": 3, "disagree": 0}, "on_each_pair's_order": {"agree": 2, "disagree": 0, "too_close_to_tell": 1}}, "all methods": {"on_each_member's_sign": {"agree": 3, "disagree": 0}, "on_each_pair's_order": {"agree": 2, "disagree": 1}}, "rev-vdW-DF2 against r²SCAN+rVV10": {"on_each_member's_sign": {"agree": 3, "disagree": 0}, "on_each_pair's_order": {"agree": 2, "disagree": 0, "too_close_to_tell": 1}, "mean_difference": 0.197, "mean_absolute_difference_as_percent_of_the_mean_size": 3.9, "mean_absolute_difference_in_changes_between_members_as_percent_of_their_mean_size": 53.8}, "RPBE against r²SCAN+rVV10": {"on_each_member's_sign": {"agree": 3, "disagree": 0}, "on_each_pair's_order": {"agree": 2, "disagree": 1}, "mean_difference": -1.64, "mean_absolute_difference_as_percent_of_the_mean_size": 32.7, "mean_absolute_difference_in_changes_between_members_as_percent_of_their_mean_size": 142.3}}}]}